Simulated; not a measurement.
{"reaction": "SnCl3Br → SnCl2Br + Cl", "what": "Loss of Cl from bromotrichlorotin as a radical, in the gas", "about": "Each species is calculated as one uncharged molecule in vacuum, in its lowest form found, whatever its form in a real solid, liquid or vapour. Molecules are chosen to fill series, and some have never been made.", "series": ["Loss of Cl from MCl3Br as a radical, in the gas", "Loss of X from SnBrX3 as a radical, in the gas", "Loss of Cl from SnCl3Z as a radical, in the gas"], "method": {"program": "The DFT code, in Gaussian basis sets, with all electrons and scalar relativity (X2C).", "structures": "Shapes, conformers and spins were searched with the learned potential OrbMol-v2. The lowest few of each spin were then relaxed in PBE0-D3(BJ), which also gave the harmonic vibrations. That used x2c-TZVPPall on C and H, and the energies' basis on other atoms.", "energies": "Single points on those structures, each with a search for lower electronic states, in x2c-TZVPPall (quadruple zeta from K on) with added diffuse functions, and with no counterpoise correction. Open shells are unrestricted, and so is a singlet where that lowers it. Each species has the spin that is lowest in ωB97M-V, which is the main method. ωB97M(2) is a double hybrid.", "CCSD(T)": "On restricted Hartree–Fock orbitals, in x2c-TZVPPall, plus MP2's change on going to x2c-QZVPPall with added diffuse functions. Hf to Hg instead have cc-pwCVTZ-PP and cc-pwCVQZ-PP, with core potentials. The valence is correlated, with any shells just under it, and the rest is frozen. It isn't extrapolated to a complete basis.", "thermal_terms": "An ideal gas at 1 bar, of rigid rotors with PBE0-D3(BJ)'s unscaled harmonic vibrations. The entropy of modes under about 100 cm⁻¹ is damped by Grimme's formula. Only one conformer counts, so entropies and free energies of floppy molecules are rough. All the methods share these terms, and the spin–orbit shift.", "charges_and_bond_orders": "Intrinsic charges and spin populations come from the DFT code's own form of intrinsic atomic orbitals, and bond orders are Wiberg–Mayer indices in similar orbitals.", "spin_orbit_coupling": "Its shift is that of self-consistent two-component PBE0, in a triple-zeta basis with spin–orbit core potentials on heavy atoms. A light degenerate radical has its first-order lowering instead, and a free F, Cl or Br atom has its hydride's shift plus that lowering (an atom's from the DFT code's built-in PBE atom)."}, "check_against_measurements": "On 36 measured main-group bond enthalpies (nearly all to H, halogens or alkyls, and none of them to Ga or In), ωB97M-V is off by a mean of 10 kJ/mol (3.1%), and passes the marks that were set beforehand. Its changes between like molecules are 18% off, and 40 of the 40 clear ones have the right sign. The other methods' mean errors are PBE0-D3(BJ) 4.7% on 39, r²SCAN-D4 5.4% on 39, ωB97M(2) 3.3%, CCSD(T) 3.3% on 38. Cases that the two ωB97M functionals were probably fitted to don't count for those.", "check_of_the_search": "Of 139 random reactions that were searched again, with 2.5 times the effort and other random starts, 0 of 263 species and 2 of 32 saddles came out over 4 kJ/mol lower. The largest fall in a barrier was 41 kJ/mol (13%). The reaction enthalpies moved by a mean of 0.1 kJ/mol (0.04%). That leaves out 1 whose repeat hadn't ended.", "products_less_reactants": {"enthalpy_at_298_K_kJ_per_mol": {"ωB97M-V": 346.3, "PBE0-D3(BJ)": 338.2, "r²SCAN-D4": 336.7, "ωB97M(2)": 349.7, "CCSD(T)": 343.3}, "agreement": "The 5 values agree on its sign. They span 13 kJ/mol, or 4% of ωB97M-V's.", "its_parts_kJ_per_mol": {"ωB97M-V electronic energy": 352.6, "spin–orbit shift": -4.0, "PBE0-D3(BJ) zero-point energy": -4.3, "heating to 298 K": 2.0}, "PBE0-D3(BJ)_entropy_at_298_K_J_per_mol_K": 147, "ωB97M-V_Gibbs_energy_at_1_bar_kJ_per_mol": {"298 K": 302, "500 K": 272, "700 K": 241}, "D3(BJ)_dispersion's_part_of_PBE0's_value_kJ_per_mol": 7.0}, "the_broken_bond_in_PBE0-D3(BJ)": {"ligand": "Cl", "distances_Å": {"Sn–Cl": 2.294}, "bond_order": 0.84, "relaxed_force_constant_N_per_m": 246, "ligand's_intrinsic_charge_e": -0.33, "ligand's_Bader_charge_e": -0.52, "electronic_energy_to_part_the_unrelaxed_fragments_kJ_per_mol": 348, "their_relaxation_afterwards_kJ_per_mol": {"the rest": -5, "the ligand": 0}}, "ceilings_on_the_rate": {"method": "A rough ceiling, as no path was searched: the equilibrium constant, times the rate at which the two products would rejoin if every collision of hard spheres 5 Å across did so, and at most kT/h. A barrier to rejoining, a change of spin or the need to line up makes the real rate lower, perhaps by powers of ten. It's the forward rate alone, in the high-pressure limit, so a small molecule at a reactor's pressure can be far slower, and a surface far faster. The rates aren't checked against measurements, and an error of 10 kJ/mol changes one 8-fold at 300 °C. The methods share their entropies, whose error can be tenfold too, and isn't in the spread.", "200 °C": {"log10_of_the_rate_per_s": {"ωB97M-V": -20.6, "PBE0-D3(BJ)": -19.7, "r²SCAN-D4": -19.6, "ωB97M(2)": -21.0, "CCSD(T)": -20.3}, "spread_across_methods_in_powers_of_ten": 1.4, "in_ωB97M-V": {"set_by": "the products' parting", "ΔH_kJ_per_mol": 346, "log10_of_the_prefactor_of_exp(−ΔH/RT)_per_s": 17.6}}, "300 °C": {"log10_of_the_rate_per_s": {"ωB97M-V": -14.0, "PBE0-D3(BJ)": -13.2, "r²SCAN-D4": -13.1, "ωB97M(2)": -14.3, "CCSD(T)": -13.7}, "spread_across_methods_in_powers_of_ten": 1.2, "in_ωB97M-V": {"set_by": "the products' parting", "ΔH_kJ_per_mol": 346, "log10_of_the_prefactor_of_exp(−ΔH/RT)_per_s": 17.6}}, "400 °C": {"log10_of_the_rate_per_s": {"ωB97M-V": -9.3, "PBE0-D3(BJ)": -8.7, "r²SCAN-D4": -8.6, "ωB97M(2)": -9.6, "CCSD(T)": -9.1}, "spread_across_methods_in_powers_of_ten": 1.0, "in_ωB97M-V": {"set_by": "the products' parting", "ΔH_kJ_per_mol": 346, "log10_of_the_prefactor_of_exp(−ΔH/RT)_per_s": 17.5}}}, "species": [{"species": "SnCl3Br", "name": "bromotrichlorotin", "formula": "BrCl3Sn", "spin": "singlet", "starts_relaxed": {"by the learned potential": 16, "by DFT, until clearly higher": 3}, "in_PBE0-D3(BJ)": {"bonds_to_the_centre": [{"ligand": "Cl", "count": 3, "distances_Å": {"Sn–Cl": 2.294}, "bond_order": 0.84, "relaxed_force_constant_N_per_m": 246, "ligand's_intrinsic_charge_e": -0.33}, {"ligand": "Br", "count": 1, "distances_Å": {"Sn–Br": 2.433}, "bond_order": 0.91, "relaxed_force_constant_N_per_m": 213, "ligand's_intrinsic_charge_e": -0.25}], "angles_degrees": {"Br–Sn–Cl": [110], "Cl–Sn–Cl": [109]}, "centre's_charge_e": {"intrinsic": 1.24, "Bader": 2.0}, "dipole_moment_D": 0.56, "highest_filled_level_eV": -9.29, "orbital_gap_eV": 6.03, "zero_point_energy_kJ_per_mol": 11.7, "entropy_at_298_K_J_per_mol_K": 385, "strongest_harmonic_infrared_bands_[cm⁻¹,km/mol]": [[116, 23], [269, 22], [378, 32], [399, 126]], "atoms_Å": "Sn 0.000 0.000 0.000; Cl -1.513 -0.966 -1.427; Cl 2.044 0.085 -1.036; Cl -0.682 2.140 0.462; Br 0.154 -1.293 2.055"}}, {"species": "SnCl2Br", "name": "bromodichlorotin", "formula": "BrCl2Sn", "spin": "doublet", "⟨S²⟩_in_ωB97M-V": 0.756, "starts_relaxed": {"by the learned potential": 16, "by DFT, until clearly higher": 3}, "in_PBE0-D3(BJ)": {"bonds_to_the_centre": [{"ligand": "Cl", "count": 2, "distances_Å": {"Sn–Cl": 2.334}, "bond_order": 0.89, "relaxed_force_constant_N_per_m": 205, "ligand's_intrinsic_charge_e": -0.34}, {"ligand": "Br", "count": 1, "distances_Å": {"Sn–Br": 2.484}, "bond_order": 0.94, "relaxed_force_constant_N_per_m": 169, "ligand's_intrinsic_charge_e": -0.26}], "angles_degrees": {"Br–Sn–Cl": [108, 109], "Cl–Sn–Cl": [107]}, "centre's_charge_e": {"intrinsic": 0.93, "Bader": 1.5}, "centre's_intrinsic_spin_population": 0.56, "dipole_moment_D": 1.87, "highest_filled_level_eV": -7.58, "orbital_gap_eV": 2.56, "zero_point_energy_kJ_per_mol": 7.4, "entropy_at_298_K_J_per_mol_K": 367, "strongest_harmonic_infrared_bands_[cm⁻¹,km/mol]": [[109, 4], [245, 23], [353, 43], [363, 72]], "atoms_Å": "Sn 0.000 0.000 0.000; Cl 1.749 -1.206 -0.967; Cl 0.740 2.206 0.192; Br -0.407 -0.897 2.280"}}, {"species": "Cl", "name": "chlorine atom", "formula": "Cl", "smiles": "[Cl]", "spin": "doublet", "⟨S²⟩_in_ωB97M-V": 0.752}], "run_times": ["search over shapes, conformers and spins, with the learned potential OrbMol-v2, 2 runs (4 to 5 atoms): 15 to 18 s each on 4 vCPUs (AMD EPYC).", "PBE0-D3(BJ) relaxations and vibrations, in the DFT code, 3 runs (1 to 5 atoms): 5 to 396 s each on 4 vCPUs (AMD EPYC, Intel Xeon).", "single points in four functionals, with PBE0's charges and bond orders, in the DFT code, 3 runs (1 to 5 atoms): 7 to 92 s each on 4 vCPUs (AMD EPYC, Intel Xeon).", "PBE0 single points without and with spin–orbit coupling, in the DFT code, 3 runs (2 to 5 atoms): 3 to 46 s each on 4 vCPUs (AMD EPYC).", "CCSD(T) in a triple-zeta basis, and MP2 in a quadruple-zeta one, in the DFT code (5 atoms): 36 s on 16 vCPUs (AMD EPYC).", "CCSD(T) in a triple-zeta basis, and MP2 in a quadruple-zeta one, in the DFT code (4 atoms): 113 s on 8 vCPUs (AMD EPYC).", "CCSD(T) in a triple-zeta basis, and MP2 in a quadruple-zeta one, in the DFT code (1 atoms): 4 s on 4 vCPUs (AMD EPYC).", "PBE0-D3(BJ) single points of the two unrelaxed fragments, in the DFT code (4 atoms): 10 s on 4 vCPUs (AMD EPYC)."]}